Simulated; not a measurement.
{"formula": "PdPtAuSn", "space_group": "I-4m2", "property": "electric field gradients and quadrupole couplings", "method": {"name": "r²SCAN", "program": "our DFT code", "known_error": "These runs use's own PAW data, which differ from the ground state's."}, "notes": ["The gradients are for atoms at rest. Vzz is the tensor's principal value of largest size. A coupling is the size of eQVzz/h, for the isotope's tabulated quadrupole moment Q (Stone, IAEA, INDC(NDS)-0833, 2021).", "Spin–orbit coupling is left out, which can move the gradients at and beside Pt, Au and Sn. In our tests it moved some heavy elements' by next to nothing, and Bi's in Bi₂Se₃ by over half.", "We haven't compared a gradient at Pt with measurement, so the known error doesn't cover it."], "caution": "Some of these results are doubtful; see the notes after them.", "structure": {"cell": {"a": 4.19, "c": 7.705}, "sites": [["Pd", "2a", 0, 0, 0], ["Pt", "2b", 0, 0, 0.5], ["Au", "2c", 0, 0.5, 0.25], ["Sn", "2d", 0, 0.5, 0.75]], "relaxed_in": "r²SCAN", "starting_structure": "a calculated one from the Alexandria database"}, "values": {"sites": {"Pd": {"Vzz_1e21_V_per_m2": 3.76, "asymmetry": 0.0, "isotope": "105Pd", "quadrupole_coupling_size_MHz": 60.1, "highest_NQR_line_MHz": 18.0}, "Pt": {"Vzz_1e21_V_per_m2": 7.59, "asymmetry": 0.0}, "Au": {"Vzz_1e21_V_per_m2": -11.9, "asymmetry": 0.0, "Vzz_axis": "along c", "isotope": "197Au", "quadrupole_coupling_size_MHz": 158, "highest_NQR_line_MHz": 78.8}, "Sn": {"Vzz_1e21_V_per_m2": -6.29, "asymmetry": 0.0}}}, "ground_state": {"method": "r²SCAN", "program": "our DFT code", "energy_above_hull_meV_per_atom": 99, "magnetic_order": "none"}, "notes_on_the_results": {"notes": ["By Löwdin's projections in our DFT code, Au's d orbitals hold 9.70 electrons, and dxy + dx²−y² − (dxz + dyz)/2 − dz² is −0.03, with z along the axis of Vzz. These counts move charge from anions to cations, so they compare only between sites with like neighbours, and to about 0.03 electron. A positive imbalance makes Vzz more positive, but uneven p orbitals, which aren't counted, often outweigh it.", "The gradient at Pd and Pt is what is left of large parts that cancel. In our repeats of gradients over 0.3 × 10²¹ V/m² that passed our other checks, our DFT code's and VASP's sizes differed by over a quarter at 3 of 36 sites of Pd.", "The gradient at Au is less sure than the known error says. Those of linear gold(I) were 11 to 38% too small, and those of square-planar gold(III) up to 1.9 mm/s off, most of all where the measured one is near zero.", "At Pd, Pt and Sn, a coarser mesh of k-points may change the gradient by up to a quarter, or by 0.04 × 10²¹ V/m² where it is small."]}, "run_times": {"this_property": ["Our DFT code, r²SCAN single point with electric field gradients (4 atoms, 16,000 k-points): 2.2 min on 4 vCPUs (Intel Xeon).", "Our DFT code, r²SCAN single point with electric field gradients on a coarser k-mesh as a check (4 atoms, 6,400 k-points): 60 s on 4 vCPUs (Intel Xeon).", "Our DFT code, r²SCAN single point (4 atoms, 3,456 k-points): 75 s on 4 vCPUs (Intel Xeon).", "Together these used 18 vCPU-minutes."]}}